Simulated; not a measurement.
{"formula": "RbNa(O2)2", "space_group": "P-1", "property": "orbital make-up of the electronic states", "method": {"name": "r²SCAN, with Löwdin's projections of the states", "program": "our DFT code", "known_error": "In our tests on 61 crystals, our DFT code and VASP agreed within 0.05 eV on a centre and 1 point on a share nine times in ten, but another choice of orbitals often changes a share by 10 to 60% of itself, and typically moves a centre by 0.1 eV, or by 0.3 for an early metal's d and 0.7 for a metal's p."}, "notes": ["Our DFT code projects the states on free atoms' orbitals, made orthogonal by Löwdin's method, and our own script averages over energy, so counts and shares are approximate.", "A shell's centre is the mean energy of the middle 80% of its filled states, over all its element's atoms, and its marks are the means around their 10% and 90% points. Its count includes its share of the bonds, so a formally empty shell has one too.", "What a shell has below the lowest energy that is counted, as in the 2s bands of N, O and F, is left out, so its count can be short.", "Energies are from the valence-band top, and states are counted down to −12 eV, or −17 for Rb 4p. A shell may have gaps between its marks, so its centre is a mean and needn't be a level. Weight in a distant band can pull a mark far out, and the centre too.", "The shares of the highest filled and the lowest empty state are means over any states that are degenerate with them. Those within 0.3 eV can differ, since a flatter band nearby can outweigh that state.", "The rest of the states lies in shells that aren't named, such as most elements' outer s, or in no orbital, as between the atoms. Most metals' empty p shells aren't projected on, so their neighbours' counts and shares take in part of that weight.", "These states are calculated without spin–orbit coupling, which would split Rb 4p.", "The remaining notes are on the crystal's structure and ground state.", "Where the moments lie on non-metals, the gap in r²SCAN can be far narrower than a hybrid functional's.", "r²SCAN can choose the wrong magnetic order, or give one to a crystal that really has none."], "caution": "The crystal's structure or ground state is in some doubt; see the notes after the results.", "values": {"filled_shells": {"Rb 4p": {"electrons_per_atom": 6.0, "centre_eV": -10.63, "lower_mark_eV": -11.0, "upper_mark_eV": -10.0}, "O 2p": {"electrons_per_atom": 4.3, "centre_eV": -4.46, "lower_mark_eV": -7.0, "upper_mark_eV": -0.4}}, "shares_within_0.3_eV_of_the_valence_band_top_percent": {"O 2p": 98, "the rest": 2}, "shares_within_0.3_eV_of_the_conduction_band_bottom_percent": {"O 2p": 96, "the rest": 4}, "shares_of_the_highest_filled_state_percent": {"O 2p": 99, "the rest": 1}, "shares_of_the_lowest_empty_state_percent": {"O 2p": 95, "the rest": 5}, "other_spins_edge_below_the_valence_band_top_eV": 0.49, "other_spins_edge_above_the_conduction_band_bottom_eV": 3.84, "top_and_bottom_have_opposite_spins": false}, "structure": {"cell": {"a": 4.361, "b": 6.748, "c": 7.326, "alpha": 101.63, "beta": 98.33, "gamma": 101.19}, "sites": [["Rb", "2i", 0.2411, 0.2463, 0.4564], ["Na", "2i", 0.1957, 0.7749, 0.0533], ["O", "2i", 0.1257, 0.5875, 0.2967], ["O", "2i", 0.2222, 0.0432, 0.8629], ["O", "2i", 0.2543, 0.4753, 0.1694], ["O", "2i", 0.375, 0.9898, 0.7222]], "relaxed_in": "r²SCAN", "starting_structure": "a calculated one from the Alexandria database"}, "ground_state": {"method": "r²SCAN", "program": "our DFT code", "energy_above_hull_meV_per_atom": 37, "magnetic_order": "ferromagnetic", "kind_of_order_is_decided_in_this_method": false}, "notes_on_the_results": {"notes": ["The highest energy at which Rb 4p holds most of the states is −10.29 eV, and the next band begins 2.80 eV above that.", "The remaining notes are on the crystal's structure and ground state.", "The crystal's relaxation began in space group C2/m with 6 atoms in the primitive cell, and didn't keep that symmetry.", "The magnetic order is undecided, since the lowest states are too close to rank with confidence.", "The gap depends on the order: in r²SCAN and on the same k-points, another state, with opposed spins and no net moment, has a gap that is 0.26 eV wider."]}, "run_times": {"this_property": ["Our DFT code, r²SCAN single point with density of states (24 atoms, 80 k-points, 504-point k-mesh for the density of states, spin-polarised): 5.8 min on 16 vCPUs (Intel Xeon)."]}}